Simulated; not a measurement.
{"fragment": "iPr-dad", "formula": "C8H16N2", "covered_by": "Si*, 24 in the cell, or 15.4 a nm²", "abbreviations": {"iPr-dad": "1,4-diisopropyl-1,4-diazabutadiene, C8H16N2"}, "face": "CoSi(100)", "about": "Part of a network of reactions for the thermal atomic layer deposition of CoSi on itself. The slab was cut from the crystal at rev-vdW-DF2's lattice (a = 4.419 Å), and is 7.5 Å thick, with its lowest 50% of atoms held and Co and Si outermost. In rev-vdW-DF2 it had the lowest surface energy, by only 1 to 3%, of 29 endings of 6 low-index faces that aren't polar, each in its smallest cell, at chemical potentials midway between those of the film's equilibria with its two neighbouring solids. In rev-vdW-DF2's tests of this slab with Cl, CO and an adatom, a finer k-mesh than the energies' moved an energy of adsorption by up to 0.008 eV (0.5%), a wider cell (where the site was the same) by 0.005 eV (0.3%), and more held layers by 0.01 eV (0.7%), where the percentages are of those energies' mean size. The clean slab has no moment in rev-vdW-DF2, but r²SCAN+rVV10 has a magnetic state that is 20 meV an atom lower, which isn't used.", "method": "Plane-wave PAW DFT in our DFT code. rev-vdW-DF2 made the structures and vibrations, from starts that learned potentials proposed, and r²SCAN+rVV10, optB88-vdW and RPBE are single points on those structures. optB88-vdW is close kin to rev-vdW-DF2, so their agreement shows little. RPBE has no dispersion, so it binds large fragments too weakly, to the slab and to each other. A star marks what is adsorbed. Energies are electronic, with no zero-point energy unless they say so. PET-MAD ran with D3 dispersion. The slab is Co64Si64, with its lowest 64 atoms held, in a cell of 1.56 nm² by 27.5 Å, with a dipole correction. Its k-mesh is 2×2 shifted for structures and 2×2 shifted for energies, which are extrapolated from a Gaussian smearing of 0.2 eV. Each energy had a search for lower electronic states. rev-vdW-DF2's also tested for a magnet, and the other methods have spin only where it found one. In a bond or a structure the slab's atoms are marked (s) and the layer's (l), and z is from the slab's highest atom under the layer alone. Atoms count as bonded within 1.22 times the sum of their covalent radii plus 0.1 Å, and hollows of different stacking aren't told apart. Wavenumbers are with the slab held still, so by the reduced mass the stretch of a bond to one of its atoms is too low, by up to about half where that atom is much the lighter. The layer is held still too, so the stretch of a heavy atom's bond to one of its light atoms can be several times too low. The layer serves as the surface. Its atoms stay near their places in the lowest arrangement found in which all touch the slab, and none of the slab's moves by over about 1.8 Å. Each energy is taken against that layer alone. Whatever the equation names is added to the whole layer. Whether such a layer would form, or last at a process's temperature, isn't tested here.", "the_layer_alone_in_rev-vdW-DF2": {"copies_by_their_bonds": {"Si to 1 Co and 1 Si": 12, "Si to 1 Co and 2 Si": 6, "Si to 1 Co": 4, "Si to 2 Co and 2 Si": 2}, "contacts_of_bonding_length_between_copies": {"Si–Si": 36}}, "known_errors": ["Against 9 binding energies of H, O and small molecules on Ru, Rh and Ir, derived from measurements, the mean absolute error was 0.33 eV (29% of the mean size) in rev-vdW-DF2, 0.49 (43%) in r²SCAN+rVV10, 0.33 (29%) in optB88-vdW and 0.29 (25%) in RPBE. In rev-vdW-DF2, all of them were too strong. RPBE's error is mostly that of NH₃ and two alkanes, which it binds too weakly or not at all. In rev-vdW-DF2, 7 differences between them of over 0.2 eV (0.61 on average) were 25% off, and 100% had the right sign. So rev-vdW-DF2 missed our pass mark (0.2 eV and 25%, with differences under 50% off and 85% right in sign). Trends between faces are barely tested. No measured case had a halogen, a precursor or a large ligand, or was on Mo or a compound.", "That check is of clean faces. Among spectators only two values were checked, water's binding among O on Ru and CO's barrier to burning among O on Rh (with 0.44 of a layer, against the measured 0.5), and the mean absolute error was 0.18 eV (20% of the mean size) in rev-vdW-DF2, 0.33 (37%) in r²SCAN+rVV10, 0.18 (21%) in optB88-vdW and 0.27 (30%) in RPBE. These are too few for a pass.", "A lower arrangement may exist. A fragment that is no step's reactant has seldom had such a start.", "Of 161 random states and tops on covered faces, a search twice as long from another seed found one lower by over 0.1 eV for 29 (18%), by 1.12 eV at most, and only a higher one for 25. It found one for 1 of the 2 that had none.", "In 14 random cases with no spin in the narrower cells, VASP's r²SCAN+rVV10 gave the saddles' heights over their two ends within 0.008 eV of this program's on average (1.0% of their mean size), and 0.04 eV at worst."], "search": "The learned potential PET-MAD relaxed 112 starts, and then 96 changes to the lowest. Another learned potential relaxed the lowest again, with more starts. DFT relaxed 4 of the proposed structures.", "reaction": "iPr-dad(g) → iPr-dad*", "its_energy_eV": {"covered": {"rev-vdW-DF2": -2.7, "r²SCAN+rVV10": -2.94, "optB88-vdW": -2.72, "RPBE": -0.56, "range": "2.38 eV, 107% of their mean size (0.24 eV without RPBE)", "signs": "agree"}, "clean": {"rev-vdW-DF2": -2.8, "r²SCAN+rVV10": -3.16, "optB88-vdW": -2.74, "RPBE": -0.53}}, "rise_from_the_clean_face_eV": {"rev-vdW-DF2": 0.09, "r²SCAN+rVV10": 0.23, "optB88-vdW": 0.02, "RPBE": -0.04, "range": "0.27 eV, of values near zero (0.21 eV without RPBE)", "signs": "differ, but only by RPBE's"}, "in_rev-vdW-DF2": {"bonded": "N to 1 Si (×2); C to 1 Si (×2)", "bonded_on_the_clean_face": "N to 1 Si; C to 1 Co and 1 Si; C to 1 Co; N to 1 Co and 1 Si", "bonds_to_the_slab_Å": {"N11–Si(l)": [1.74], "C12–Si(l)": [1.91], "C14–Si(l)": [1.98], "N16–Si(l)": [1.76]}, "own_bonds_Å": {"C1–C5": 1.52, "C5–C7": 1.53, "C5–N11": 1.47, "N11–C12": 1.47, "C12–C14": 1.57, "C14–N16": 1.46, "N16–C17": 1.47, "C17–C19": 1.53, "C17–C23": 1.53}, "bader_charge_e": -2.6, "bader_charges_e": {"C1": 0.01, "C5": 0.36, "C7": 0.02, "N11": -1.42, "C12": -0.31, "C14": -0.23, "N16": -1.41, "C17": 0.37, "C19": 0.02, "C23": 0.02}, "work_function_eV": {"the_layer_alone": 4.55, "with_it": 3.87}, "structure_Å": "C1 0.00 0.00 4.99; H2 0.45 -0.82 4.41; H3 0.32 -0.12 6.03; H4 0.40 0.95 4.61; C5 -1.52 -0.05 4.90; H6 -1.94 0.79 5.49; C7 -2.06 -1.37 5.46; H8 -1.78 -1.47 6.52; H9 -1.63 -2.22 4.90; H10 -3.15 -1.43 5.39; N11 -1.97 0.16 3.51; C12 -3.40 0.45 3.30; H13 -3.99 0.04 4.13; C14 -3.78 1.97 3.17; H15 -3.18 2.54 3.92; N16 -5.20 2.24 3.33; C17 -5.75 2.66 4.63; H18 -6.83 2.82 4.45; C19 -5.60 1.58 5.70; H20 -6.11 1.89 6.63; H21 -4.54 1.41 5.95; H22 -6.04 0.63 5.37; C23 -5.17 4.00 5.10; H24 -4.09 3.92 5.30; H25 -5.32 4.78 4.34; H26 -5.65 4.32 6.03; Si(l) -1.07 -0.04 2.03; Si(l) -3.84 -0.54 1.73; Si(l) -3.47 2.95 1.48; Si(l) -6.11 2.11 1.83"}, "doubts": ["Some of these results are doubtful; see the notes after them."], "notes_on_the_results": {"doubts": ["iPr-dad* moves an atom of the slab or the layer by 0.92 Å, so it doesn't simply lie on the face as that was cut.", "In rev-vdW-DF2 1 of 4 starts of iPr-dad* didn't stay as they were. The lowest of those moved an atom of the surface by 1.8 Å, 0.32 eV below the given state, which may be short-lived.", "iPr-dad* on the clean face has a moment, but r²SCAN+rVV10 would make the whole slab a magnet. So that method ran without spin, and its energy includes rev-vdW-DF2's change with spin, of -0.00 eV.", "The layer itself may not last. In rev-vdW-DF2 a structure of it in which a copy rose out of contact with the slab lay 0.13 eV lower, and was set aside."]}, "run_times": ["a search for a fragment's layers with the learned potential PET-MAD (160 atoms): 7,965 s on 16 vCPUs (AMD EPYC).", "anneals by molecular dynamics, and relaxations with a learned potential, and not DFT (152 atoms): 107 s on one shared H100.", "relaxations with a learned potential, and not DFT, 2 runs (152 to 178 atoms): 2 to 45 s each on one shared H100.", "rev-vdW-DF2 relaxation of a slab in our DFT code, 9 runs (152 to 178 atoms): 182 to 2,368 s each on 16 vCPUs (AMD EPYC, Intel Xeon).", "rev-vdW-DF2 single point on a slab in our DFT code, with a search for lower electronic states, 4 runs (152 to 178 atoms): 63 to 2,370 s each on 16 vCPUs (AMD EPYC, Intel Xeon).", "a search for a fragment's poses with the learned potential PET-MAD (178 atoms): 2,725 s on 16 vCPUs (AMD EPYC).", "r²SCAN+rVV10 single point on a slab in our DFT code, with a search for lower electronic states, 2 runs (152 to 178 atoms): 260 to 882 s each on 16 vCPUs (AMD EPYC, Intel Xeon).", "optB88-vdW single point on a slab in our DFT code, with a search for lower electronic states, 2 runs (152 to 178 atoms): 55 to 144 s each on 16 vCPUs (AMD EPYC, Intel Xeon).", "RPBE single point on a slab in our DFT code, with a search for lower electronic states, 2 runs (152 to 178 atoms): 45 to 86 s each on 16 vCPUs (AMD EPYC).", "rev-vdW-DF2 force constants of an adsorbate by finite differences in our DFT code, 5 runs (178 atoms): 1,265 to 1,699 s each on 16 vCPUs (AMD EPYC, Intel Xeon)."]}